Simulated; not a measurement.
{"formula": "ZrPtSn", "space_group": "F-43m", "property": "lattice thermal conductivity", "of": {"temperature_K": 600}, "method": {"name": "the phonons' Boltzmann equation with three-phonon, four-phonon and isotope scattering, and wave-like tunnelling between branches, on forces from r²SCAN", "program": "Our DFT code, phono3py 4.13 and FourPhonon 1.3, with our own scripts for the force constants", "known_error": "In our test of r²SCAN near 300 K on 44 crystals that are bonded in three dimensions, it lay typically 13% above single crystals' measured values and 50% above polycrystals', and one in ten was off by a factor of 2."}, "notes": ["The crystal is taken as perfectly ordered, and any mixing of its elements on one kind of site, as in a solid solution, would usually lower the conductivity, and greatly if their masses differ widely.", "The conductivity is a mean over directions, for the perfect lattice as it is at 0 K, whether or not that survives to this temperature.", "The force constants were fitted to the forces in 78 randomly displaced supercells, with Born charges found by perturbation theory in our DFT code with r²SCAN.", "The strongest bonds set the cubic forces' share, which says little of a loosely held atom.", "The carriers' medians are weighted by the heat that each mode carries, and that of the free path needn't be the product of the other two. These medians follow whichever modes still carry the heat, so more scattering can raise them.", "Branches are counted from the lowest at each wavevector.", "The phonons' mesh has 4,913 wavevectors, and a listed mode's share of the heat is that of all its equivalent wavevectors together. The modes nearest Γ also stand for the longer waves that the mesh misses, so their shares, and those of the lowest frequencies, depend on the mesh.", "Tunnelling between branches is in the conductivity, and is left out of the shares of the heat and of the medians.", "The grains' walls are taken to scatter every phonon.", "Wavevectors q are in the reciprocal axes of the conventional cell.", "The values leave out spin–orbit coupling.", "The remaining notes are on the crystal's structure and ground state.", "In an intermetallic compound, boride, carbide or silicide of a transition metal, the gap in r²SCAN can be too wide as well as too narrow.", "With spin–orbit coupling a gap in r²SCAN is usually too narrow, so it needn't be nearer the real one than the gap without."], "structure": {"cell": {"a": 6.378}, "sites": [["Zr", "4a", 0, 0, 0], ["Pt", "4c", 0.25, 0.25, 0.25], ["Sn", "4b", 0.5, 0.5, 0.5]], "relaxed_in": "r²SCAN", "starting_structure": "a calculated one from the Materials Project"}, "values": {"conductivity_W_per_m_K": 7.9, "isotopically_pure_conductivity_W_per_m_K": 8.1, "conductivity_in_100_nm_grains_W_per_m_K": 5.5, "frequency_below_which_heat_is_carried_in_100_nm_grains_cm-1": {"50%": 82, "90%": 152}, "percent_of_heat_by_the_lowest_three_branches_in_100_nm_grains": 77, "lattice_thermal_diffusivity_mm2_per_s": 4.2, "isochoric_heat_capacity_MJ_per_m3_K": 1.89, "heat_carriers": {"median_free_path_nm": 30, "median_speed_km_per_s": 2.2, "median_lifetime_ps": 12, "percent_of_heat_capacity_that_carries_half_the_heat": 3.0}, "frequency_below_which_heat_is_carried_cm-1": {"50%": 68, "90%": 146}, "percent_of_heat_by_frequency_cm-1": {"0 to 20": 6, "20 to 40": 17, "40 to 60": 19, "60 to 80": 19, "80 to 100": 17, "100 to 120": 6, "120 to 140": 6, "140 to 160": 8, "over 160": 4}, "percent_of_heat_by_branch": {"1": 28, "2": 25, "3": 31, "4": 6, "5": 4, "6": 4, "7 to 9": 3}, "modes_that_carry_the_most_heat": [{"branch": 3, "at": "q = (1/17, 1/17, 1/17)", "equivalent_wavevectors": 8, "frequency_cm-1": 26, "speed_km_per_s": 4.8, "lifetime_ps": 72, "percent_of_heat": 4.0}, {"branch": 3, "at": "q = (3/17, 1/17, 1/17)", "equivalent_wavevectors": 24, "frequency_cm-1": 48, "speed_km_per_s": 4.5, "lifetime_ps": 29, "percent_of_heat": 3.0}, {"branch": 3, "at": "q = (2/17, 0, 0)", "equivalent_wavevectors": 6, "frequency_cm-1": 29, "speed_km_per_s": 4.6, "lifetime_ps": 76, "percent_of_heat": 2.7}, {"branch": 3, "at": "q = (2/17, 2/17, 0)", "equivalent_wavevectors": 12, "frequency_cm-1": 41, "speed_km_per_s": 4.6, "lifetime_ps": 33, "percent_of_heat": 1.9}, {"branch": 3, "at": "q = (4/17, 2/17, 0)", "equivalent_wavevectors": 24, "frequency_cm-1": 63, "speed_km_per_s": 4.2, "lifetime_ps": 23, "percent_of_heat": 1.8}, {"branch": 3, "at": "q = (3/17, 3/17, 1/17)", "equivalent_wavevectors": 24, "frequency_cm-1": 63, "speed_km_per_s": 4.2, "lifetime_ps": 20, "percent_of_heat": 1.6}, {"branch": 1, "at": "q = (1/17, 1/17, 1/17)", "equivalent_wavevectors": 8, "frequency_cm-1": 13, "speed_km_per_s": 2.5, "lifetime_ps": 110, "percent_of_heat": 1.6}, {"branch": 2, "at": "q = (1/17, 1/17, 1/17)", "equivalent_wavevectors": 8, "frequency_cm-1": 13, "speed_km_per_s": 2.5, "lifetime_ps": 110, "percent_of_heat": 1.6}], "heat_capacity_weighted_anharmonic_linewidth_percent_of_frequency": 0.8, "cubic_forces_at_classical_thermal_displacements_percent_of_harmonic": 19, "four_phonon_percent_of_heat_carrying_phonons_scattering": 10, "tunnelling_percent_of_conductivity": 1}, "ground_state": {"method": "r²SCAN", "program": "our DFT code", "energy_above_hull_meV_per_atom": 0, "magnetic_order": "none"}, "repeats": [{"of": "the phonons' Boltzmann equation", "report": ["Lattice thermal conductivity at 600 K: 7.86 W/(m K), as a mean over directions. phono3py solved the phonons' Boltzmann equation with three-phonon and isotope scattering, and FourPhonon's rates of four-phonon scattering. The force constants were fitted to the forces of VASP's r²SCAN in 78 randomly displaced supercells, with Born charges found by perturbation theory in our DFT code with r²SCAN. VASP repeated the displaced supercells, on our DFT code's structure, and its restoring forces differ by 0.4%. The whole fit was made again, to its forces alone.", "The heat capacity is 1.89 MJ/(m³ K). In displacements as large as classical thermal motion's, the cubic forces are 19% of the harmonic ones. The strongest bonds set that figure, which says little of a loosely held atom. Over all the modes, most of which carry little heat, the phonons' widths are on average 0.8% of their frequencies. Four-phonon collisions make 10% of the scattering of those that carry the heat.", "Half of the heat is carried by phonons below 68 cm⁻¹, and nine tenths below 146, in a spectrum that reaches 227 and whose widest gap runs from 172 to 185. Half is carried by free paths of over 30 nm, in modes that hold 3.1% of the heat capacity. Half is carried by phonons that are faster than 2.2 km/s, and half by those that live longer than 12 ps. These medians follow whichever modes still carry the heat, so more scattering can raise them.", "It would be 13% higher without four-phonon scattering, 2% higher with one isotope of each element, and 1% lower by relaxation times, which treat every collision as resisting the flow. Tunnelling between modes gives 1% of it, or 0.07 W/(m K), which is left out of the shares of the heat above. Our own correction for the longest sound waves, which phono3py's mesh samples poorly, gives 7% of it. In grains of 100 nm, whose walls scatter every phonon, it is 5.44 W/(m K), or 69% as much.", "Any Born charges are our DFT code's, and the same programs solved the Boltzmann equation for both."], "run_times": {"this_calculation": ["phono3py and FourPhonon, phonon Boltzmann transport with three-phonon scattering and randomly sampled four-phonon processes, after a fit of force constants to given forces (3 atoms, 4,913 three-phonon q-points): 88 s on 16 vCPUs (Intel Xeon)."]}}], "notes_on_the_results": {"notes": ["The conductivity would be 13% higher without four-phonon scattering, and 1% lower in the relaxation-time approximation.", "Our own correction for the longest sound waves, which phono3py's mesh samples poorly, gives 7% of the conductivity.", "By the fitted force constants, the lowest optical mode at Γ is 165 cm⁻¹, with 60% of its kinetic energy on Sn and 40% on Pt; and the lowest mode of the waves that double the cell, at L, is 82 cm⁻¹, moving the atoms mostly across the wavevector, with 70% of its kinetic energy on Pt and 20% on Sn. A mode can be low because its atoms are heavy, so these shares needn't show which atom is held most loosely.", "A separate calculation of its harmonic spectrum, by frozen waves, found no imaginary mode at its own wavevectors."]}, "run_times": {"this_property": ["Our DFT code, r²SCAN single point, 74 runs: from 16 s (18 atoms, 18 k-points) to 41 s (27 atoms, 16 k-points) on 4 vCPUs (AMD EPYC), summing to 33 min.", "Our DFT code, r²SCAN single point, 8 runs (30 atoms): from 12 s (16 k-points) to 19 s (3×3×3 k-mesh) on 16 vCPUs (AMD EPYC), summing to 2.0 min.", "Our DFT code, r²SCAN DFPT permittivity and Born charges with their ground state (3 atoms, 6×6×6 k-mesh, further k-points of its own for the field's response): 14 s on 4 vCPUs (AMD EPYC).", "phono3py and FourPhonon, phonon Boltzmann transport with three-phonon scattering and randomly sampled four-phonon processes, after a fit of force constants to given forces (3 atoms, 4,913 three-phonon q-points): 77 s on 16 vCPUs (AMD EPYC)."]}}